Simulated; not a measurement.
{"material": "AgMg(110) on TaSi₂(10−11) (C40 structure)", "family": "metal films on silicides and a germanide", "design": {"metal": "AgMg(110)", "substrate": "TaSi2(10-11)"}, "interface": "AgMg(110) on TaSi₂(10−11) (C40 structure)", "metal_structure": "caesium chloride", "model": "A clean film on a clean face, at 0 K. It is strained to a common cell with at least six of its atoms to a layer, and never to a smaller one or a multiple of that, even where the two lattices match, so it usually meets the face at many different sites. The work of adhesion is the work to part them, or twice the metal's surface energy if that is less. The contact angle follows from it by the Young–Dupré equation.", "method": "r²SCAN+rVV10 with PAW at 450 eV, in the DFT code. The learned potential PET-MAD searched for the face's reconstruction and the film's placing, and DFT relaxed the lowest that it found, with the ceramic's lower half held and the film's outer layers rigid. There is no dipole correction. Each material's crystal and surface energy, and an insulator's band edges, were calculated once beforehand, and aren't among this design's timed runs.", "check_against_measurements": {"summary": "No measurement of wetting was found for these crystals, so the values are unchecked. On insulating oxides and halides, the same method's changes were 0.73 J/m² off, against 0.84 for predicting none.", "properties": {}}, "warnings": ["The film is perfectly ordered, and none of its elements is let gather at a face. Its contact angle is only formal."], "work_of_adhesion_J_per_m2": 2.18, "work_to_part_J_per_m2": 2.26, "work_to_part_before_sides_relax_J_per_m2": 2.41, "work_to_part_by_PET_MAD_J_per_m2": 2.02, "given_back_as_sides_relax_J_per_m2": {"film": 0.1, "ceramic": 0.05}, "contact_angle_degrees": 0, "metal_surface_energy_J_per_m2": 1.09, "ceramic_surface_energy_mean_of_both_faces_J_per_m2": 2.44, "first_layer_above_highest_ceramic_atom_angstrom": 1.82, "first_layer_to_nearest_ceramic_atom": {"Ag–Si": {"least_angstrom": 2.43, "mean_angstrom": 2.67, "film_atoms": 5, "film_atoms_near_the_least": 4, "near_means_within_angstrom": 0.35}, "Ag–Ta": {"least_angstrom": 2.85, "mean_angstrom": 3.28, "film_atoms": 5, "film_atoms_near_the_least": 3, "near_means_within_angstrom": 0.35}, "Mg–Si": {"least_angstrom": 2.82, "mean_angstrom": 2.93, "film_atoms": 5, "film_atoms_near_the_least": 5, "near_means_within_angstrom": 0.35}, "Mg–Ta": {"least_angstrom": 2.97, "mean_angstrom": 3.1, "film_atoms": 5, "film_atoms_near_the_least": 5, "near_means_within_angstrom": 0.35}}, "in_the_top_angstrom_of_a_cell_of_the_bare_face": "2 Si and 1 Ta", "area_angstrom2": 73.9, "film_principal_strains": [0.0071, -0.0405], "angle_as_laid_between_film_shortest_in_plane_bond_and_face_shortest_repeat_degrees": 16.5, "k_mesh": [3, 3, 1], "crystals": ["TaSi₂ is indexed in P6422, with a = 4.767 Å, c = 6.556 Å, as DFT relaxed it. It started from the Crystallography Open Database's entry 1532207, which PET-MAD relaxed first.", "AgMg is indexed in Pm-3m, with a = 3.288 Å, as DFT relaxed it. It started from the Crystallography Open Database's entry 1509456, which PET-MAD relaxed first."], "structure_relaxed_by_PET_MAD": {"cell_angstrom": [[-6.704, -4.556, 0.0], [2.803, -9.112, 0.0], [0.0, 0.0, 29.894]], "elements": ["Si", "Si", "Si", "Si", "Si", "Si", "Si", "Si", "Ta", "Ta", "Ta", "Ta", "Ta", "Ta", "Si", "Si", "Si", "Si", "Si", "Si", "Si", "Si", "Si", "Si", "Si", "Si", "Ta", "Ta", "Ta", "Ta", "Ta", "Ta", "Si", "Si", "Si", "Si", "Si", "Si", "Si", "Si", "Si", "Si", "Si", "Si", "Ta", "Ta", "Ta", "Ta", "Ta", "Ta", "Si", "Si", "Si", "Si", "Mg", "Mg", "Mg", "Mg", "Mg", "Ag", "Ag", "Ag", "Ag", "Ag", "Mg", "Mg", "Mg", "Mg", "Mg", "Ag", "Ag", "Ag", "Ag", "Ag", "Mg", "Mg", "Mg", "Mg", "Mg", "Ag", "Ag", "Ag", "Ag", "Ag", "Mg", "Mg", "Mg", "Mg", "Mg", "Ag", "Ag", "Ag", "Ag", "Ag"], "positions_angstrom": [[0.242, -3.622, 5.619], [1.643, -8.178, 5.619], [-1.694, -4.965, 5.5], [-0.292, -9.521, 5.5], [-5.029, -3.959, 6.242], [-3.627, -8.515, 6.242], [-2.463, -2.119, 6.922], [-1.061, -6.675, 6.922], [-0.082, -1.247, 6.799], [1.32, -5.803, 6.799], [-2.145, -10.603, 7.307], [-3.546, -6.047, 7.307], [-1.096, -4.055, 8.021], [0.306, -8.611, 8.021], [-3.916, -12.428, 7.916], [-5.317, -7.872, 7.916], [-3.64, -3.614, 8.404], [-2.238, -8.169, 8.404], [-3.984, -9.892, 9.058], [-5.385, -5.336, 9.058], [-1.108, -1.497, 9.158], [0.293, -6.053, 9.158], [-0.751, -10.197, 9.733], [-2.153, -5.642, 9.733], [0.304, -3.706, 10.234], [1.706, -8.262, 10.234], [-2.53, -11.999, 10.262], [-3.931, -7.443, 10.262], [-2.176, -3.158, 10.851], [-0.767, -7.72, 10.853], [0.279, -1.157, 11.452], [1.694, -5.713, 11.457], [-2.511, -9.547, 11.475], [-3.932, -4.997, 11.452], [0.588, -9.778, 12.002], [-0.808, -5.225, 11.954], [-1.178, -11.505, 12.54], [-2.558, -6.956, 12.537], [-3.617, -12.277, 12.616], [-4.986, -7.672, 12.59], [-0.75, -2.719, 13.304], [0.653, -7.294, 13.289], [-3.563, -9.87, 13.861], [-4.984, -5.329, 13.872], [-2.587, -4.497, 13.682], [-1.173, -9.06, 13.797], [2.034, -9.363, 14.353], [0.668, -4.776, 14.212], [-2.176, -11.938, 14.835], [-3.52, -7.342, 14.827], [-2.555, -2.041, 14.982], [-1.146, -6.394, 14.953], [0.642, -2.416, 15.407], [1.99, -6.884, 15.362], [0.39, -4.922, 17.118], [0.234, -9.066, 16.906], [-2.88, -4.72, 16.715], [-3.042, -9.528, 16.862], [-3.162, -13.824, 17.104], [1.706, -11.467, 17.368], [-1.654, -7.126, 17.416], [-1.369, -11.578, 17.569], [-4.529, -7.126, 17.54], [2.06, -7.071, 17.803], [0.508, -2.502, 19.751], [0.216, -7.001, 19.746], [0.163, -11.537, 19.81], [-2.948, -7.076, 19.833], [-3.019, -11.572, 19.866], [-1.333, -4.758, 19.308], [-1.385, -9.296, 19.388], [-1.562, -13.884, 19.505], [-4.648, -9.333, 19.562], [1.86, -9.271, 19.582], [0.441, -4.741, 22.069], [0.222, -9.297, 22.069], [-2.801, -4.741, 22.069], [-3.02, -9.297, 22.069], [-3.24, -13.853, 22.069], [1.733, -11.575, 22.069], [-1.29, -7.019, 22.069], [-1.509, -11.575, 22.069], [-4.532, -7.019, 22.069], [1.952, -7.019, 22.069], [0.551, -2.463, 24.394], [0.332, -7.019, 24.394], [0.112, -11.575, 24.394], [-2.911, -7.019, 24.394], [-3.13, -11.575, 24.394], [-1.18, -4.741, 24.394], [-1.399, -9.297, 24.394], [-1.619, -13.853, 24.394], [-4.642, -9.297, 24.394], [1.843, -9.297, 24.394]]}, "structure_relaxed_by_DFT": {"cell_angstrom": [[-6.704, -4.556, 0.0], [2.803, -9.112, 0.0], [0.0, 0.0, 29.894]], "elements": ["Si", "Si", "Si", "Si", "Si", "Si", "Si", "Si", "Ta", "Ta", "Ta", "Ta", "Ta", "Ta", "Si", "Si", "Si", "Si", "Si", "Si", "Si", "Si", "Si", "Si", "Si", "Si", "Ta", "Ta", "Ta", "Ta", "Ta", "Ta", "Si", "Si", "Si", "Si", "Si", "Si", "Si", "Si", "Si", "Si", "Si", "Si", "Ta", "Ta", "Ta", "Ta", "Ta", "Ta", "Si", "Si", "Si", "Si", "Mg", "Mg", "Mg", "Mg", "Mg", "Ag", "Ag", "Ag", "Ag", "Ag", "Mg", "Mg", "Mg", "Mg", "Mg", "Ag", "Ag", "Ag", "Ag", "Ag", "Mg", "Mg", "Mg", "Mg", "Mg", "Ag", "Ag", "Ag", "Ag", "Ag", "Mg", "Mg", "Mg", "Mg", "Mg", "Ag", "Ag", "Ag", "Ag", "Ag"], "positions_angstrom": [[0.242, -3.622, 5.619], [1.643, -8.178, 5.619], [-1.694, -4.965, 5.5], [-0.292, -9.521, 5.5], [-5.029, -3.959, 6.242], [-3.627, -8.515, 6.242], [-2.463, -2.119, 6.922], [-1.061, -6.675, 6.922], [-0.082, -1.247, 6.799], [1.32, -5.803, 6.799], [-2.145, -10.603, 7.307], [-3.546, -6.047, 7.307], [-1.096, -4.055, 8.021], [0.306, -8.611, 8.021], [-3.916, -12.428, 7.916], [-5.317, -7.872, 7.916], [-3.64, -3.614, 8.404], [-2.238, -8.169, 8.404], [-3.984, -9.892, 9.058], [-5.385, -5.336, 9.058], [-1.108, -1.497, 9.158], [0.293, -6.053, 9.158], [-0.751, -10.197, 9.733], [-2.153, -5.642, 9.733], [0.304, -3.706, 10.234], [1.706, -8.262, 10.234], [-2.53, -11.999, 10.262], [-3.931, -7.443, 10.262], [-2.174, -3.153, 10.864], [-0.766, -7.717, 10.855], [0.285, -1.148, 11.48], [1.696, -5.7, 11.487], [-2.501, -9.544, 11.494], [-3.923, -4.988, 11.471], [0.584, -9.779, 11.998], [-0.818, -5.219, 11.944], [-1.175, -11.491, 12.549], [-2.554, -6.936, 12.53], [-3.603, -12.28, 12.624], [-4.972, -7.674, 12.609], [-0.738, -2.718, 13.325], [0.653, -7.309, 13.299], [-3.538, -9.879, 13.874], [-4.979, -5.363, 13.89], [-2.57, -4.484, 13.698], [-1.155, -9.044, 13.804], [2.049, -9.348, 14.357], [0.678, -4.788, 14.201], [-2.154, -11.991, 14.851], [-3.503, -7.352, 14.834], [-2.571, -1.996, 14.966], [-1.144, -6.408, 14.93], [0.665, -2.456, 15.427], [2.006, -6.865, 15.328], [0.389, -4.931, 17.158], [0.246, -9.155, 17.014], [-2.888, -4.774, 16.785], [-3.027, -9.558, 16.874], [-3.158, -13.882, 17.13], [1.697, -11.522, 17.329], [-1.604, -7.171, 17.362], [-1.377, -11.61, 17.565], [-4.484, -7.161, 17.536], [2.06, -7.11, 17.742], [0.509, -2.53, 19.697], [0.222, -7.025, 19.702], [0.184, -11.552, 19.766], [-2.927, -7.083, 19.788], [-3.036, -11.602, 19.833], [-1.338, -4.779, 19.318], [-1.406, -9.332, 19.428], [-1.566, -13.908, 19.508], [-4.621, -9.351, 19.536], [1.872, -9.297, 19.562], [0.445, -4.756, 22.019], [0.226, -9.312, 22.019], [-2.797, -4.756, 22.019], [-3.016, -9.312, 22.019], [-3.236, -13.868, 22.019], [1.737, -11.59, 22.019], [-1.286, -7.034, 22.019], [-1.505, -11.59, 22.019], [-4.528, -7.034, 22.019], [1.956, -7.034, 22.019], [0.555, -2.478, 24.343], [0.336, -7.034, 24.343], [0.116, -11.59, 24.343], [-2.907, -7.034, 24.343], [-3.126, -11.59, 24.343], [-1.176, -4.756, 24.343], [-1.395, -9.312, 24.343], [-1.615, -13.868, 24.343], [-4.638, -9.312, 24.343], [1.847, -9.312, 24.343]]}, "work_of_adhesion_is_capped": "The calculated work to part is larger than the metal's own work of cohesion, so the work of adhesion is the latter. The work to part is the interface's, and a margin of under about 0.1 J/m² doesn't settle which would break first.", "run_times": ["search of a film's placings with PET-MAD (94 atoms): 122 s on 16 vCPUs (AMD EPYC).", "r²SCAN+rVV10 relaxation of a slab, 5 runs (40 to 94 atoms): 61 to 890 s each on 16 vCPUs (AMD EPYC, Intel Xeon)."]}